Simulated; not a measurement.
{"formula": "YSc2MgAu4", "space_group": "R-3m", "property": "electric field gradients and quadrupole couplings", "method": {"name": "r²SCAN", "program": "dft", "known_error": "These runs use's own PAW data, which differ from the ground state's."}, "notes": ["The gradients are for atoms at rest. Vzz is the tensor's principal value of largest size. A coupling is the size of eQVzz/h, for the isotope's tabulated quadrupole moment Q (Stone, IAEA, INDC(NDS)-0833, 2021). A site's number counts its element's sites in the structure's order.", "Spin–orbit coupling is left out, which can move the gradients at and beside Au. In our tests it moved some heavy elements' by next to nothing, and Bi's in Bi₂Se₃ by over half."], "caution": "Some of these results are doubtful; see the notes after them.", "structure": {"cell": {"a": 4.743, "c": 24.624}, "sites": [["Y", "3a", 0, 0, 0], ["Sc", "6c", 0, 0, 0.2431], ["Mg", "3b", 0, 0, 0.5], ["Au", "6c", 0, 0, 0.1236], ["Au", "6c", 0, 0, 0.3881]], "relaxed_in": "r²SCAN", "starting_structure": "a calculated one from the Alexandria database"}, "values": {"sites": {"Y": {"Vzz_1e21_V_per_m2": -4.95, "asymmetry": 0.0}, "Sc": {"Vzz_1e21_V_per_m2": 2.95, "asymmetry": 0.0, "isotope": "45Sc", "quadrupole_coupling_size_MHz": 15.7, "highest_NQR_line_MHz": 3.37}, "Mg": {"Vzz_1e21_V_per_m2": -0.4, "asymmetry": 0.0, "isotope": "25Mg", "quadrupole_coupling_size_MHz": 1.91, "highest_NQR_line_MHz": 0.574}, "Au1": {"Vzz_1e21_V_per_m2": -2.35, "asymmetry": 0.0, "Vzz_axis": "along c (along its bonds to Sc and Y)", "isotope": "197Au", "quadrupole_coupling_size_MHz": 31.0, "highest_NQR_line_MHz": 15.5}, "Au2": {"Vzz_1e21_V_per_m2": -2.66, "asymmetry": 0.0, "Vzz_axis": "along c (towards a neighbouring Mg)", "isotope": "197Au", "quadrupole_coupling_size_MHz": 35.1, "highest_NQR_line_MHz": 17.6}}}, "ground_state": {"method": "r²SCAN", "program": "dft", "energy_above_hull_meV_per_atom": 31, "magnetic_order": "none"}, "notes_on_the_results": {"notes": ["By Löwdin's projections in the DFT code, Au1's d orbitals hold 9.65 electrons, and dxy + dx²−y² − (dxz + dyz)/2 − dz² is +0.01, with z along the axis of Vzz; Au2's d orbitals hold 9.63 electrons, and dxy + dx²−y² − (dxz + dyz)/2 − dz² is −0.04, with z along the axis of Vzz. These counts move charge from anions to cations, so they compare only between sites with like neighbours, and to about 0.03 electron. A positive imbalance makes Vzz more positive, but uneven p orbitals, which aren't counted, often outweigh it.", "The gradient at Au1 and Au2 is less sure than the known error says. Those of linear gold(I) were 11 to 38% too small, and those of square-planar gold(III) up to 1.9 mm/s off, most of all where the measured one is near zero.", "At Y, Sc and Mg, a coarser mesh of k-points may change the gradient by up to a quarter, or by 0.04 × 10²¹ V/m² where it is small."]}, "run_times": {"this_property": ["r²SCAN single point with electric field gradients (8 atoms, 2,916 k-points): 50 s on 4 vCPUs (Intel Xeon).", "r²SCAN single point with electric field gradients on a coarser k-mesh as a check (8 atoms, 1,323 k-points): 72 s on 4 vCPUs (Intel Xeon).", "r²SCAN single point (8 atoms, 578 k-points): 22 s on 4 vCPUs (AMD EPYC).", "Together these used 9.6 vCPU-minutes."]}}